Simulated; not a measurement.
{"formula": "BaGaSnH", "space_group": "P3m1", "property": "point defect", "of": {"defect": "Ba vacancy"}, "method": {"name": "DD-RSH-CAM supercell at one k-point, with the atoms held where r²SCAN left them after a search in PBEsol, and corrected for its size", "program": "VASP 6.6.1, with our DFT code for the band gap and the permittivities, our DFT code for the step to the valence-band top, and pydefect 0.10.1 for the correction", "known_error": "This sort of defect wasn't checked systematically, but donors' levels deeper than 0.1 eV were 0.4 eV from measured ones on average, and anion vacancies' 0.2 eV. Any check of this hybrid's levels against measurement, here or in the notes, used r²SCAN's step from the supercell's highest filled level to the valence-band top. None was repeated with the hybrid's own step, which is used here. That step is calculated in our DFT code, and is taken to be the same in VASP."}, "notes": ["Charges from +2 to −2 were calculated, in a supercell of 48 atoms whose images lie 10.6 Å apart. There, at one mean-value k-point, away from Γ, VASP relaxed 28 defect structures with PBEsol, and then, with r²SCAN, the best at each charge that the defect held. A relaxation stops, often at its first step in the second functional, once it is predicted to gain under 4 meV more in the first or 8 meV in the second, and that gain is counted. One that runs out of steps may have up to 50 meV left. The size correction (after Kumagai and Oba) uses a static permittivity of 16 to 22 by axis. Across a direct gap of only 0.55 eV that permittivity may be too large, and so the correction too small.", "At a charge of 0 or above, the vacancy's holes can bond the anions around it in many ways. So further starting structures brought those anions together, or moved one towards the empty site. The most promising new structures, if any, were also relaxed in r²SCAN, and count where it finds them clearly lower. A still lower one isn't ruled out.", "Only the nearest neighbours are listed, so longer bonds may be left out.", "The remaining notes are on the crystal's structure and ground state.", "With spin–orbit coupling a gap in r²SCAN is usually too narrow, so it needn't be nearer the real one than the gap without."], "values": {"host_band_gap_eV": 0.82, "stable_charges": [0, -2], "further_charges_may_be_stable": true, "transition_levels": [{"charges": "0/-2", "above_valence_band_eV": 0.11, "below_conduction_band_eV": 0.7}]}, "structure": {"cell": {"a": 4.561, "c": 5.387}, "sites": [["Ba", "1a", 0, 0, 0], ["Ga", "1b", "1/3", "2/3", 0.4172], ["Sn", "1c", "2/3", "1/3", 0.5419], ["H", "1b", "1/3", "2/3", 0.0985]], "relaxed_in": "r²SCAN", "starting_structure": "a calculated one from the Materials Project"}, "ground_state": {"method": "r²SCAN", "program": "our DFT code", "energy_above_hull_meV_per_atom": 0, "magnetic_order": "none"}, "notes_on_the_results": {"notes": ["VASP then ran DD-RSH-CAM on four of the defect's structures and on the perfect cell, with the atoms held. Those are the states that were stable in r²SCAN or might become so, and the hybrid hasn't tested any other charge. The valence-band top is the perfect cell's highest level, moved by DD-RSH-CAM's own step from its k-point to the true top, and the gap of 0.8 eV is DD-RSH-CAM's by our DFT code. These values leave out spin–orbit coupling, which narrows the ground state's gap by 0.13 eV. The step from the perfect cell's highest filled level to the valence-band top is 0.60 eV, by two DD-RSH-CAM runs in our DFT code on r²SCAN's structures: the perfect supercell at its one k-point, and the crystal's own cell on a k-mesh. Having only one k-point shifts that level, usually downwards through the exact exchange, and counting the step from it cancels that error. DD-RSH-CAM's share of exact exchange falls from 100% at short range to 6% at long range, which is the inverse of the crystal's electronic permittivity, and is half way between at 0.4 Å.", "A hybrid can put a charge's structures and spins in another order than r²SCAN does, and tends to favour bonds between anions. So any other one that r²SCAN had relaxed was to be repeated too, if by r²SCAN's differences of energy it would come within 0.2 eV of being stable in DD-RSH-CAM, within 0.5 eV at a charge that DD-RSH-CAM hadn't yet run, or within 0.8 eV where it has more such bonds than r²SCAN's choice. None came so near.", "As the Fermi level rises through the gap, the defect's charge goes from 0 to −2. (0/−2) lies 0.11 eV above the valence-band top and 0.70 eV below the conduction-band bottom. It takes more than one electron at once, but there the charge −1 lies 0.08 eV higher by a hydrogen-like estimate, so near that a negative U isn't shown. No positive state was found to be stable in the gap (though the crossing (+1/0) lies only 0.44 eV inside the valence band).", "Counting from the valence-band top, the study from r²SCAN's energies, in HSE06's gap of 0.8 eV, has (0/−2) at 0.13 eV. That puts (0/−2) 0.69 eV below HSE06's conduction-band bottom.", "At a charge of −2, its 3 nearest H (at first 2.69 Å away) move by under 0.05 Å on average. At a charge of 0, one H atom nearby moves 2.4 Å, into the empty site, and then has 1 H at 0.76 Å, while one other H atom moves 2.4 Å towards the site.", "The remaining notes are on the crystal's structure and ground state.", "At its size, the gap in r²SCAN is typically 20 to 40% too narrow, by our tests, and can be under half the real one."]}, "run_times": {"this_property": ["Our DFT code, r²SCAN DFPT permittivity and Born charges with their ground state (4 atoms, 448 k-points, 1,183-point k-mesh for the density and further k-points of its own for the field's response): 24 s on 16 vCPUs (AMD EPYC).", "Our DFT code, RPA@r²SCAN dielectric matrix at one q-point with its ground state (4 atoms, 9 k-points, 871 empty bands, 150 eV screening cutoff): 53 s on 4 vCPUs (Intel Xeon).", "Our DFT code, DD-RSH-CAM single point (4 atoms, 144 k-points): 34 s on 16 vCPUs (Intel Xeon).", "Our DFT code, r²SCAN single point (4 atoms, 5×5×5 k-mesh): 6 s on 4 vCPUs (Intel Xeon).", "Our DFT code, HSE06 single point (4 atoms, 144 k-points): 18 s on 16 vCPUs (Intel Xeon).", "Our DFT code, r²SCAN single point with band energies (4 atoms, 243 k-points, bands at 4 k-points): 8 s on 4 vCPUs (Intel Xeon).", "Our DFT code, r²SCAN DFPT Γ-point phonons, permittivity and Born charges with their ground state (4 atoms, 448 k-points, 1,183-point k-mesh for the density and further k-points of its own for the field's response): 34 s on 16 vCPUs (AMD EPYC).", "pydefect, finite-size charge corrections, 33 runs: 2 to 3 s each on 4 vCPUs, summing to 70 s.", "Our DFT code, DD-RSH-CAM single point of the perfect supercell for the step to the valence-band top (48 atoms, 1 k-point): 24 s on 16 vCPUs (Intel Xeon).", "Our DFT code, DD-RSH-CAM single point with band edges for the step to the valence-band top (4 atoms, 245 k-points): 34 s on 16 vCPUs (Intel Xeon).", "Its runs, timed or not, include those on the perfect crystal, and the semilocal search for the defect's structures."]}}